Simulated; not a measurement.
{"formula": "Na2SrEuF8", "space_group": "I-4m2", "property": "Bader charges", "method": {"name": "r²SCAN, with Bader's analysis of the density", "program": "our DFT code", "known_error": "In our tests on over 100 crystals, our DFT code's and VASP's mean charges of an element differed by 0.01 e in the median, and by about 0.3 e at most, in perchlorates, where our DFT code's match a calculation with all the electrons."}, "notes": ["A Bader charge is not an oxidation state: in a salt it's usually smaller, and in an alloy it also counts how the atoms share the space.", "Our own script averages the atoms' charges, and gives any maximum of the density on a bond between two like atoms of a non-metal or metalloid to those atoms.", "The remaining notes are on the crystal's structure and ground state.", "r²SCAN puts Eu's filled 4f levels too high, which narrows the gap of a compound of divalent Eu or closes it, and its volume can be 5% too small. It also binds trivalent Eu too weakly, by about 0.6 eV for each Eu atom beyond its usual error, in our test against measurement.", "Beside the open 4f shell of trivalent Ce, Eu or Yb, the gap in r²SCAN usually opens at the 4f levels, and was 4 to 8 times too narrow in our tests on five oxides.", "r²SCAN can choose the wrong magnetic order, or give one to a crystal that really has none."], "caution": "The crystal's structure or ground state is in some doubt; see the notes after the results.", "structure": {"cell": {"a": 5.5, "c": 11.174}, "sites": [["Na", "2a", 0, 0, 0], ["Na", "2c", 0, 0.5, 0.25], ["Sr", "2b", 0, 0, 0.5], ["Eu", "2d", 0, 0.5, 0.75], ["F", "16j", 0.2342, 0.2613, 0.8679]], "relaxed_in": "r²SCAN", "starting_structure": "a calculated one from the Alexandria database"}, "values": {"mean_charges_e": {"Na": 0.92, "Sr": 1.72, "Eu": 2.46, "F": -0.75}, "mean_basin_volumes_Å3": {"Na": 8.3, "Sr": 15.8, "Eu": 13.4, "F": 15.2}}, "ground_state": {"method": "r²SCAN", "program": "our DFT code", "energy_above_hull_meV_per_atom": 16, "magnetic_order": "ferromagnetic", "kind_of_order_is_decided_in_this_method": false}, "notes_on_the_results": {"notes": ["The remaining notes are on the crystal's structure and ground state.", "Its Eu has a moment of about 6 μB, which marks it as trivalent, or nearly so. The real trivalent ion has no moment in its ground state, since its orbital moment, which is left out here, cancels its spin. r²SCAN also puts its one empty majority-spin 4f level at or just above the Fermi level, which closes any real gap or makes it far too narrow.", "The magnetic order is undecided, since the lowest states are too close to rank with confidence.", "A distortion to a lower symmetry shifts atoms by up to 0.03 Å, which is averaged out in the structure that is given."]}, "run_times": {"this_property": ["Our DFT code, r²SCAN single point with Bader charges (12 atoms, 600 k-points, spin-polarised): 78 s on 16 vCPUs (Intel Xeon)."]}}